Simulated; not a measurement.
{"formula": "Bi14O16(SeO4)5", "space_group": "C2", "property": "point defect", "of": {"defect": "F on O's site", "site": ["O", "4c", 0.232, 0.2197, 0.3066]}, "method": {"name": "HSE06 supercell at one k-point, with the atoms held where r²SCAN left them after a search in PBEsol, and corrected for its size", "program": "VASP 6.6.1, with our DFT code for the band gap and the permittivities, and pydefect 0.10.1 for the correction", "known_error": "Twenty donors' levels were 0.13 eV from measured ones on average, but the eight deeper than 0.1 eV were 0.3 off and the worst 1.2."}, "notes": ["Charges from +1 to −1 were calculated, in a supercell of 110 atoms whose images lie 10.1 Å apart. There, at one mean-value k-point, away from Γ, VASP relaxed 14 defect structures with PBEsol, and then, with r²SCAN, the best at each charge that the defect held. A relaxation stops, often at its first step in the second functional, once it is predicted to gain under 4 meV more in the first or 8 meV in the second, and that gain is counted. One that runs out of steps may have up to 50 meV left. The size correction (after Kumagai and Oba) uses a static permittivity of 22 to 47 by axis. Of three sites it is on the one that is lowest at a charge of +1, by 1.06 and 1.16 eV in PBEsol. Its other charges were started only there, and on another site its levels may differ. Of the 19 sites that O has, only three were calculated.", "Only the nearest neighbours are listed, so longer bonds may be left out.", "In such a compound of Bi, HSE06's gap may be too wide as well as too narrow, and the levels' depths err with it.", "The remaining notes are on the crystal's structure and ground state.", "With spin–orbit coupling a gap in r²SCAN is usually too narrow, so it needn't be nearer the real one than the gap without."], "caution": "Some of these results are doubtful; see the notes after them.", "structure": {"cell": {"a": 35.095, "b": 5.72, "c": 8.316, "beta": 101.44}, "sites": [["Bi", "4c", 0.0262, 0.0028, 0.3217], ["Bi", "4c", 0.0513, 0.499, 0.6129], ["Bi", "4c", 0.1021, 0.4945, 0.2621], ["Bi", "4c", 0.1314, 0.9895, 0.5538], ["Bi", "4c", 0.1788, 0.0031, 0.2172], ["Bi", "4c", 0.2107, 0.5707, 0.5323], ["Bi", "4c", 0.2441, 0, 0.8178], ["Se", "2a", 0, 0.4949, 0], ["Se", "4c", 0.0796, 0.0038, 0.938], ["Se", "4c", 0.1682, 0.5238, 0.893], ["O", "2b", 0, 0.2317, 0.5], ["O", "2b", 0, 0.7249, 0.5], ["O", "4c", 0.0132, 0.3366, 0.8538], ["O", "4c", 0.0356, 0.6575, 0.1016], ["O", "4c", 0.0443, 0.8658, 0.8116], ["O", "4c", 0.0669, 0.1319, 0.0991], ["O", "4c", 0.0732, 0.2731, 0.4307], ["O", "4c", 0.0778, 0.7592, 0.4444], ["O", "4c", 0.0967, 0.1939, 0.823], ["O", "4c", 0.1139, 0.8183, 0.0203], ["O", "4c", 0.1344, 0.5819, 0.7304], ["O", "4c", 0.1479, 0.2227, 0.3695], ["O", "4c", 0.1519, 0.7395, 0.3828], ["O", "4c", 0.1575, 0.4089, 0.0602], ["O", "4c", 0.1938, 0.7643, 0.9525], ["O", "4c", 0.1997, 0.9244, 0.6181], ["O", "4c", 0.1992, 0.3426, 0.8296], ["O", "4c", 0.2295, 0.7376, 0.3308], ["O", "4c", 0.232, 0.2197, 0.3066]], "relaxed_in": "r²SCAN", "starting_structure": "a guess, made by putting other elements into another crystal's structure, and relaxing or resizing it with learned potentials"}, "values": {"host_band_gap_eV": 3.86, "stable_charges": [1, -1], "transition_levels": [{"charges": "+1/-1", "above_valence_band_eV": 1.93, "below_conduction_band_eV": 1.93}]}, "ground_state": {"method": "r²SCAN", "program": "our DFT code", "energy_above_hull_meV_per_atom": 0, "magnetic_order": "none"}, "notes_on_the_results": {"notes": ["VASP then ran HSE06 on four of the defect's structures and on the perfect cell, with the atoms held. Those are the states that were stable in r²SCAN or might become so, and the hybrid hasn't tested any other charge. The valence-band top is the perfect cell's highest level, moved by r²SCAN's step from its k-point to the true top, and the gap of 3.9 eV is HSE06's by our DFT code. These values leave out spin–orbit coupling, which narrows the ground state's gap by 0.38 eV.", "As the Fermi level rises through the gap, the defect's charge goes from +1 to −1. (+1/−1) lies 1.93 eV above the valence-band top and 1.93 eV below the conduction-band bottom. It takes more than one electron at once (negative U), and there the charge 0 lies 0.94 eV higher.", "Counting from the valence-band top, the study from r²SCAN's energies, in the same gap, has (+1/−1) at 1.83 eV.", "At a charge of +1, it has 3 Bi at 2.26 to 2.74 Å and 2 O at 2.67 to 2.76 Å, where O had 3 Bi at 2.16 to 2.34 Å and 2 O at 2.63 to 2.77 Å. At a charge of −1, it has 2 Bi at 2.32 to 2.53 Å and 2 O at 2.76 to 2.80 Å, where O had 3 Bi at 2.16 to 2.34 Å and 2 O at 2.63 to 2.77 Å (of which 1 Bi is now 2.90 Å away), and one O atom has moved 2.3 Å towards the defect's site.", "At a charge of −1, HSE06 leaves a force of 0.7 eV/Å, net of any in the perfect cell, on an atom, so that state might gain up to some tenths of an eV by relaxing.", "The remaining notes are on the crystal's structure and ground state.", "The ground state's band edges weren't searched for again with spin–orbit coupling, so its gap with that may be too wide.", "Without spin–orbit coupling, a wide gap in r²SCAN of an oxide of Bi is typically within about 10% of the measured edge of absorption."]}, "run_times": {"this_property": ["Our DFT code, r²SCAN single point (55 atoms, 60 k-points): 39 s on 16 vCPUs (AMD EPYC).", "Our DFT code, HSE06 single point with band energies (55 atoms, 15 k-points, bands at 3 k-points): 7.6 min on 32 vCPUs (AMD EPYC).", "Our DFT code, r²SCAN single point with band energies (55 atoms, 25 k-points, bands at 4 k-points): 28 s on 16 vCPUs (AMD EPYC).", "Our DFT code, r²SCAN DFPT Γ-point phonons, permittivity and Born charges with their ground state (55 atoms, 15 k-points, further k-points of its own for the field's response): 10 min on 16 vCPUs (AMD EPYC).", "Our DFT code, r²SCAN DFPT Γ-point phonons with their ground state (55 atoms, 60 k-points): 51 min on 16 vCPUs (AMD EPYC).", "pydefect, finite-size charge corrections, 22 runs: 2 to 6 s each on 4 vCPUs, summing to 68 s.", "Its runs, timed or not, include those on the perfect crystal, and the semilocal search for the defect's structures."]}}